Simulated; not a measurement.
{"formula": "LaOs4B4", "space_group": "P4_2/n", "property": "orbital make-up of the electronic states", "method": {"name": "r²SCAN, with Löwdin's projections of the states", "program": "our DFT code", "known_error": "In our tests on 61 crystals, our DFT code and VASP agreed within 0.05 eV on a centre and 1 point on a share nine times in ten, but another choice of orbitals often changes a share by 10 to 60% of itself, and typically moves a centre by 0.1 eV, or by 0.3 for an early metal's d and 0.7 for a metal's p."}, "notes": ["Our DFT code projects the states on free atoms' orbitals, made orthogonal by Löwdin's method, and our own script averages over energy, so counts and shares are approximate.", "A shell's centre is the mean energy of the middle 80% of its filled states, over all its element's atoms, and its marks are the means around their 10% and 90% points. Its count includes its share of the bonds, so a formally empty shell has one too.", "Energies are from the Fermi level, and states are counted down to −12 eV, or −17 for La 5d and B 2p. A shell may have gaps between its marks, so its centre is a mean and needn't be a level. Weight in a distant band can pull a mark far out, and the centre too.", "Densities of states are of both spins, and are converged to about 5%, except beside narrow peaks and in dips. Those at the Fermi level are averaged over about 0.1 eV, so beside a steep edge they take in its tail.", "The rest of the states lies in shells that aren't named, such as most elements' outer s, or in no orbital, as between the atoms. Most metals' empty p shells aren't projected on, so their neighbours' counts and shares take in part of that weight.", "The d shell of La is wide enough to take in part of the neighbours' states, so its weight in the filled states and at the Fermi level can be too high.", "The f shell of La is empty in the free atom, so its count is mixed in from other states, and its weight in the filled states and at the Fermi level depends much on the projection.", "These states are calculated without spin–orbit coupling, which would split Os 5d."], "structure": {"origin_choice": 2, "cell": {"a": 7.642, "c": 3.983}, "sites": [["La", "2a", 0.25, 0.25, 0.25], ["Os", "8g", 0.105, 0.6443, 0.1411], ["B", "8g", 0.031, 0.9143, 0.1416]], "relaxed_in": "r²SCAN", "starting_structure": "a calculated one from the Materials Project"}, "values": {"filled_shells": {"La 5d": {"electrons_per_atom": 2.1, "centre_eV": -3.05, "lower_mark_eV": -8.6, "upper_mark_eV": -0.5}, "La 4f": {"electrons_per_atom": 0.2, "centre_eV": -1.85, "lower_mark_eV": -6.0, "upper_mark_eV": -0.1}, "Os 5d": {"electrons_per_atom": 6.8, "centre_eV": -3.42, "lower_mark_eV": -6.8, "upper_mark_eV": -0.8}, "B 2p": {"electrons_per_atom": 2.5, "centre_eV": -4.68, "lower_mark_eV": -8.6, "upper_mark_eV": -1.7}}, "states_at_the_fermi_level_per_eV_per_atom": 0.68, "mean_states_per_eV_per_atom_in_ranges_from_the_fermi_level": {"−1.5 to 0 eV": 0.57, "−0.3 to 0 eV": 0.66, "0 to 0.3 eV": 0.34, "0 to 1.5 eV": 0.27}, "shares_at_the_fermi_level_percent": {"Os 5d": 74, "B 2p": 12, "La 5d": 5, "La 4f": 3, "the rest": 7}, "states_at_the_fermi_level_per_eV_per_atom_of_its_element": {"La 5d": 0.28, "La 4f": 0.18, "Os 5d": 1.13, "B 2p": 0.18}}, "ground_state": {"method": "r²SCAN", "program": "our DFT code", "energy_above_hull_meV_per_atom": 0, "magnetic_order": "none"}, "notes_on_the_results": {"notes": ["Within 1.5 eV of the Fermi level the density of states, per eV and atom and averaged over about 0.1 eV, is highest (0.78) at −1.35 eV. Within 1.5 eV of the Fermi level it is lowest (0.048) at +0.45 eV."]}, "run_times": {"this_property": ["Our DFT code, r²SCAN single point with density of states (18 atoms, 225 k-points, 1,377-point k-mesh for the density of states): 37 s on 16 vCPUs (AMD EPYC)."]}}